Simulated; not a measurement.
{"formula": "La2Al4O9", "space_group": "Pbam", "property": "electronic permittivity and Born charges", "method": {"name": "HSE06 perturbation theory, with the ions held, on the structure from r²SCAN", "program": "dft", "known_error": "In our tests of HSE06 on 19 crystals without moments, the electronic permittivity was typically 2% from the measured one, and at worst 35% too low."}, "notes": ["Those differ slightly, which adds to the error of any difference between the runs, and can by itself fail a check.", "The indices and the reflectance, at normal incidence, hold well below the gap and above the vibrations, and the polarisability is by Clausius and Mossotti's relation. A single permittivity is a mean over directions, and the single index and the reflectance follow from the mean electronic permittivity. The principal indices are listed lowest first, and the birefringence is their spread.", "Tensors have x along a and y in the plane of a and b, and a Born tensor is that of the atom at its site's listed position, with a row for each direction of the field. An element's sites are numbered in the structure's order.", "The remaining notes are on the crystal's structure and ground state.", "The gap in r²SCAN is typically 20 to 30% too narrow, by our tests."], "caution": "Some of these results are doubtful; see the notes after them.", "values": {"electronic_permittivity": 3.39, "refractive_index": 1.84, "principal_refractive_indices": [1.797, 1.857, 1.865], "birefringence": 0.067, "reflectance_below_the_gap": 0.087, "electronic_polarisability_Å3_per_formula_unit": 19.2, "electronic_permittivity_tensor": [[3.48, 0, 0], [0, 3.45, 0], [0, 0, 3.23]], "born_charges_e": [{"site": "La", "mean": 4.07, "tensor": [[4.61, 0.76, 0], [0.82, 4.21, 0], [0, 0, 3.4]]}, {"site": "Al1", "mean": 2.94, "tensor": [[2.72, -0.11, 0], [0.02, 2.98, 0], [0, 0, 3.11]]}, {"site": "Al2", "mean": 2.66, "tensor": [[2.55, -0.13, 0], [-0.13, 2.7, 0], [0, 0, 2.73]]}, {"site": "O1", "mean": -2.03, "tensor": [[-1.94, -0.53, 0], [-0.48, -2.26, 0], [0, 0, -1.88]]}, {"site": "O2", "mean": -2.3, "tensor": [[-2.0, 0.16, 0], [0.3, -3.11, 0], [0, 0, -1.8]]}, {"site": "O3", "mean": -1.99, "tensor": [[-2.21, -0.39, 0], [-0.37, -1.63, 0], [0, 0, -2.11]]}, {"site": "O4", "mean": -2.19, "tensor": [[-2.35, -0.03, 0.05], [0.12, -2.01, 0.2], [0.14, 0.21, -2.2]]}]}, "structure": {"cell": {"a": 7.639, "b": 8.395, "c": 5.666}, "sites": [["La", "4g", 0.1489, 0.325, 0], ["Al", "4e", 0, 0, 0.2588], ["Al", "4h", 0.1425, 0.6612, 0.5], ["O", "2d", 0, 0.5, 0.5], ["O", "4g", 0.1533, 0.0514, 0], ["O", "4h", 0.1479, 0.0727, 0.5], ["O", "8i", 0.103, 0.782, 0.2499]], "relaxed_in": "r²SCAN", "starting_structure": "a calculated one from the Materials Project"}, "ground_state": {"method": "r²SCAN", "program": "dft", "energy_above_hull_meV_per_atom": 115, "magnetic_order": "none"}, "notes_on_the_results": {"notes": ["The field's k-mesh was a little too coarse. So HSE06's response is corrected by two thirds of the change that r²SCAN shows from that mesh to a converged one, since HSE06's electronic permittivity changed by about that share in our tests. Uncorrected, the mean electronic permittivity is 3.36.", "The structure's stability wasn't tested in HSE06. In r²SCAN a vibration at Γ is imaginary, at 119i cm⁻¹."]}, "run_times": {"this_property": ["HSE06 single point (30 atoms, 8 k-points): 12 s on 16 vCPUs (AMD EPYC).", "HSE06 DFPT permittivity and Born charges with their ground state (30 atoms, 8 k-points): 10 min on 16 vCPUs (AMD EPYC).", "r²SCAN DFPT permittivity and Born charges with their ground state (30 atoms, 8 k-points): 73 s on 16 vCPUs (AMD EPYC).", "r²SCAN DFPT permittivity and Born charges with their ground state (30 atoms, 24 k-points, further k-points of its own for the field's response): 3 s on one H100 GPU.", "Together these used 3.1 vCPU-hours and 3 s of an H100."]}}